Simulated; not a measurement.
{"formula": "Zr2Pd3Au4", "space_group": "C2/m", "property": "plasma frequency and Fermi velocity", "method": {"name": "r²SCAN", "program": "The DFT code and BoltzTraP2 26.3.1", "known_error": "In our tests on 28 metals, its plasma frequencies missed the measured ones by 13% in the median and were mostly too high, most of all in the magnets Fe and FeSn, at 1.7 and 2.6 times the measured."}, "notes": ["BoltzTraP2 interpolated the bands from 2886 irreducible k-points. The sums over the Fermi surface are at 300 K, without spin–orbit coupling. The plasma frequency is Drude's, unscreened. All electrons are taken to have one mean free path λ, which isn't calculated. Correlations that make electrons heavier are left out."], "structure": {"cell": {"a": 9.379, "b": 4.015, "c": 8.781, "beta": 111.01}, "sites": [["Zr", "4i", 0.329, 0, 0.7686], ["Pd", "2a", 0, 0, 0], ["Pd", "4i", 0.3289, 0, 0.439], ["Au", "4i", 0.0044, 0, 0.3354], ["Au", "4i", 0.3354, 0, 0.1098]], "relaxed_in": "r²SCAN", "starting_structure": "a calculated one from the Alexandria database"}, "values": {"plasma_frequency_eV": 3.32, "rms_fermi_velocity_1e5_m_per_s": 4.6, "resistivity_times_mean_free_path_1e-16_ohm_m2": 22.1, "lowest_plasma_frequency_eV": 3.05, "highest_plasma_frequency_eV": 3.75, "resistivity_times_mean_free_path_along_best_axis_1e-16_ohm_m2": 18.0, "resistivity_times_mean_free_path_along_worst_axis_1e-16_ohm_m2": 27.0}, "ground_state": {"method": "r²SCAN", "program": "dft", "energy_above_hull_meV_per_atom": 10, "magnetic_order": "none"}, "notes_on_the_results": {"notes": ["The plasma frequency is 3.75 eV along b, 3.13 at 13° from [10−1] and 3.05 at 17° from [101], with a root mean square of 3.32. On their own k-mesh, these sums have 0.34 states per eV and atom at the Fermi level.", "The resistivity times λ is 18.0 × 10⁻¹⁶ Ω m² along b, 23.1 along a and 27.0 normal to the ab plane, with a harmonic mean of 22.1."]}, "run_times": {"this_property": ["r²SCAN single point with band energies, 9 runs (9 atoms, 288 k-points): from 13 s (bands at 148 k-points) to 24 s (bands at 962 k-points) on 16 vCPUs (AMD EPYC), summing to 2.9 min.", "BoltzTraP2, band interpolation and Boltzmann transport, 4 runs (9 atoms, 5 bands): from 3 s (148 irreducible k-points) to 35 s (2,886 irreducible k-points) on 4 vCPUs (AMD EPYC), summing to 48 s.", "Together these used 50 vCPU-minutes."]}}